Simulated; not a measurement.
{"formula": "As2Te3", "space_group": "C2/m", "property": "a dopant's or impurity's charge states, levels and formation energy", "of": {"defect": "interstitial Cl"}, "series": ["Guests between the atoms in As2Te3 (C2/m)", "Cl between the atoms in different crystals"], "results": {"r²SCAN+rVV10": {"method": {"name": "r²SCAN+rVV10 supercell at one k-point, searched from several starting structures in PBEsol, corrected for its size, and set against HSE06's band edges", "program": "VASP 6.6.1 for the supercells and the alignment of the band edges, and our DFT code for the host's permittivities, gap in HSE06 and competing phases, with our own scripts for the search, the relaxations and the size correction", "known_error": "As it's run here, against 10 measured levels of interstitials (all in Si or Ge), this method was 0.08 eV off on average, or 7% of the gap (18% at worst), where guessing mid-gap is 27% off. Any that it didn't find in the gap (2) count as at its edge. That passed our mark. For impurities of all sorts it missed our pass mark in Ge, since it lacked over a fifth of the levels and it often mistook the change from one guest to another: 29 levels were 24% of the gap off on average, and mostly too high. The tests of the method as it's run here weren't blind: the calculation, and our rules for which values count, were refined after results on those cases had been seen, though nothing was fitted to them. Formation energies were checked only for 8 interstitial 3d metals in Si, and were 0.43 eV (16%) from measured ones on average, and mostly too low.", "formation_energies": "They are VASP's, and aren't shifted to our DFT code's, since no repeat in that code gave one. Only one of the host's elements is set by our DFT code's formation energy of the host. VASP's PAW files here are lighter, and on 247 binary compounds such files' formation energies differed from our DFT code's by 2% on average, but by up to 0.6 eV an ion in oxides."}, "values": {"stable_charges": null, "transition_levels": null, "formation_energy_with_fermi_level_at_valence_band_top_eV": null, "formation_energy_with_fermi_level_in_mid_gap_eV": null}}, "HSE06": {"method": {"name": "HSE06 supercell at one k-point, with the atoms relaxed from where r²SCAN+rVV10 left them after a search in PBEsol, and corrected for its size", "program": "Our DFT code, after the semilocal runs in VASP 6.6.1, with our own scripts for the search, the relaxations and the size correction", "known_error": "As it's run here, against 9 measured levels of interstitials (all in Si or Ge), this method was 0.13 eV off on average, or 12% of the gap (28% at worst), where guessing mid-gap is 26% off. Any that it didn't find in the gap (2) count as at its edge. That missed our pass mark, since it lacked over a fifth of the levels. It gave no value for 1 more. For impurities of all sorts it missed our pass mark in Ge, since it lacked over a fifth of the levels and it often mistook the change from one guest to another: 30 levels were 24% of the gap off on average, and mostly too high. The tests of the method as it's run here weren't blind: the calculation, and our rules for which values count, were refined after results on those cases had been seen, though nothing was fitted to them."}, "values": {"stable_charges": null, "transition_levels": null}}, "DD-RSH-CAM": {"method": {"name": "DD-RSH-CAM supercell at one k-point, with the atoms relaxed from where r²SCAN+rVV10 left them after a search in PBEsol, and also from where the other hybrid did, and corrected for its size", "program": "Our DFT code, after the semilocal runs in VASP 6.6.1, with our own scripts for the search, the relaxations and the size correction", "known_error": "As it's run here, against 9 measured levels of interstitials (all in Si or Ge), this method was 0.23 eV off on average, or 20% of the gap (54% at worst), and mostly too high, where guessing mid-gap is 26% off. Any that it didn't find in the gap (2) count as at its edge. That missed our pass mark, since it lacked over a fifth of the levels. It gave no value for 1 more. For impurities of all sorts it missed our pass mark in Ge, since it lacked over a fifth of the levels and it often mistook the change from one guest to another: 30 levels were 23% of the gap off on average, and mostly too high. The tests of the method as it's run here weren't blind: the calculation, and our rules for which values count, were refined after results on those cases had been seen, though nothing was fitted to them."}, "values": {"stable_charges": null, "transition_levels": null}}}, "explaining_quantities": {"about": "These are for the first supercell, and the charges that came out stable, except those whose energy is only an estimate. Each functional relaxes from the last one's structure, and stops once it's predicted to gain under 8 meV more (16 in r²SCAN, after its first step), so distances may be a few hundredths of an Å off its own minimum, or still the last one's. One k-point can split bonds that should be equal, by as much as 6% for a soft centre in a narrow gap, and so a splitting of that size doesn't show a real distortion. A guest's move off its site may be false too. Orbitals are Kohn–Sham ones at the supercell's one k-point, which misses the band edges, and count from that functional's own valence-band top with no correction for the cell's charge, so they aren't transition levels. The nearest atoms needn't all be bonded.", "host_band_edges_on_r²SCAN+rVV10's_structure_with_the_mean_potentials_aligned": {"r²SCAN+rVV10": {"valence_band_top_eV": 0.0, "conduction_band_bottom_eV": 0.52}, "HSE06": {"valence_band_top_eV": -0.15, "conduction_band_bottom_eV": 0.61}}, "r²SCAN+rVV10": {"moments_and_shares": "within VASP's atomic spheres", "by_charge": {"+1": {"is_settled": false, "nearest_atoms_Å": {"Te": [2.73, 3.36], "As": [3.39]}, "largest_move_of_a_host_atom_Å": 1.12, "the_cell's_moment_μB": 0, "highest_filled_orbital": {"eV": -0.13, "percent_on_the_guest": 0}, "lowest_empty_orbital": {"eV": 0.75, "percent_on_the_guest": 2}}, "-1": {"is_settled": false, "nearest_atoms_Å": {"Te": [2.99, 3.0, 3.08, 3.08], "As": [3.38, 3.39]}, "largest_move_of_a_host_atom_Å": 0.41, "the_cell's_moment_μB": 0, "highest_filled_orbital": {"eV": -0.08, "percent_on_the_guest": 14}, "lowest_empty_orbital": {"percent_on_the_guest": 0}}}}, "HSE06": {"moments_and_shares": "Hirshfeld's and Voronoi's, in our DFT code", "by_charge": {"+1": {"is_settled": false, "nearest_atoms_Å": {"Te": [2.73, 3.36], "As": [3.4]}, "largest_move_of_a_host_atom_Å": 1.13, "the_cell's_moment_μB": 0, "highest_filled_orbital": {"eV": -0.17, "percent_on_the_guest": 1}, "lowest_empty_orbital": {"eV": 1.03, "percent_on_the_guest": 1}}, "-1": {"is_settled": false, "nearest_atoms_Å": {"Te": [3.0, 3.0, 3.01, 3.01, 3.1, 3.1], "As": [3.39, 3.39]}, "largest_move_of_a_host_atom_Å": 0.44, "the_cell's_moment_μB": 0, "highest_filled_orbital": {"eV": -0.12, "percent_on_the_guest": 9}, "lowest_empty_orbital": {"eV": 0.93, "percent_on_the_guest": 0}}}}, "DD-RSH-CAM": {"moments_and_shares": "Hirshfeld's and Voronoi's, in our DFT code", "by_charge": {"+1": {"is_settled": false, "nearest_atoms_Å": {"Te": [2.72, 3.36], "As": [3.41]}, "largest_move_of_a_host_atom_Å": 1.15, "the_cell's_moment_μB": 0, "highest_filled_orbital": {"eV": -0.16, "percent_on_the_guest": 0}, "lowest_empty_orbital": {"eV": 0.89, "percent_on_the_guest": 1}}, "-1": {"is_settled": false, "nearest_atoms_Å": {"Te": [2.99, 2.99, 3.0, 3.1, 3.1], "As": [3.4, 3.4]}, "largest_move_of_a_host_atom_Å": 0.47, "the_cell's_moment_μB": 0, "highest_filled_orbital": {"eV": -0.14, "percent_on_the_guest": 10}, "lowest_empty_orbital": {"eV": 0.85, "percent_on_the_guest": 0}}}}}, "structure": {"host": {"relaxed_in": "r²SCAN+rVV10", "relaxed_by": "our DFT code", "cell": {"a": 14.613, "b": 4.022, "c": 9.989, "beta": 94.73}, "sites": [["As", "4i", 0.1175, 0, 0.4386], ["As", "4i", 0.2951, 0, 0.8586], ["Te", "4i", 0.1283, 0, 0.9679], ["Te", "4i", 0.2785, 0, 0.3361], ["Te", "4i", 0.4653, 0, 0.7121]], "starting_structure": "a measured one from the Crystallography Open Database"}, "defect_in_r²SCAN+rVV10": {"supercell_vectors_Å": [[-0.856, 0.0, 9.952], [7.307, -10.054, 0.024], [7.307, 10.054, 0.024]], "the_16_nearest_atoms_from_the_guest_by_charge_Å": {"+1, not settled": [["Te", 0.7, 0.97, 2.17], ["Te", -1.69, -1.5, -1.52], ["Te", -1.6, 2.65, -1.31], ["As", 3.33, 0.6, -0.26], ["Te", 2.47, -1.37, -1.97], ["Te", 0.72, -3.18, 1.35], ["Te", -3.36, 0.7, 1.64], ["As", 2.0, -1.42, 3.06], ["Te", 2.35, 2.64, -1.91], ["As", -2.62, 0.7, -3.1], ["Te", 0.07, 0.7, -4.31], ["As", -4.18, -1.3, -0.26], ["As", -1.76, -1.3, 4.08], ["As", 3.3, -3.35, -0.09], ["As", 2.15, 3.04, 2.94], ["Te", 4.29, -1.35, 1.8]], "-1, not settled": [["Te", -2.22, -1.96, 0.31], ["Te", 2.22, -1.97, -0.32], ["Te", 2.21, 2.0, -0.32], ["Te", -2.21, 2.0, 0.31], ["Te", 0.39, 0.02, 3.05], ["Te", -0.39, 0.02, -3.06], ["As", 3.04, 0.02, 1.49], ["As", -3.04, 0.02, -1.5], ["Te", 0.27, -3.84, 2.8], ["Te", -0.27, -3.84, -2.81], ["Te", 0.26, 3.88, 2.8], ["Te", -0.26, 3.88, -2.82], ["Te", -3.86, 0.01, 3.24], ["Te", 3.87, 0.02, -3.26], ["As", 1.38, -2.03, 4.46], ["As", -1.38, -2.03, -4.47]]}}}, "notes": {"on all the methods": ["Charges from +1 to −1 were calculated, in a supercell of 50 atoms whose images lie 10.0 Å apart. There, at one mean-value k-point, away from Γ, VASP relaxed 25 defect structures with PBEsol, and then, with r²SCAN+rVV10, the best at each charge that the defect held. A relaxation stops, often at its first step in the second functional, once it is predicted to gain under 4 meV more in the first or 8 meV in the second (16 after its first step), and that gain is counted. One that runs out of steps may have up to 50 meV left. The size correction (after Kumagai and Oba) uses a static permittivity of 21 to 140 by axis.", "At a charge of +1 and −1 at least one starting structure didn't settle, or moved atoms too far out for this cell, and is left out.", "Only its likeliest places were calculated, so a lower one may have been missed.", "A guest that takes a host atom's site, and leaves that atom between the others, can count as this defect too, but the search often misses such forms. The values aren't compared with those of the two as separate defects, which may cost less.", "Only the nearest neighbours are listed, so longer bonds may be left out.", "Every value leaves out spin–orbit coupling, which in r²SCAN+rVV10 narrows the host's gap by 0.14 eV (26%).", "The host was relaxed with its symmetry kept. On a coarser k-mesh that both codes took, VASP's gap with the supercell's PAW files differs from our DFT code's in HSE06 by −0.042 eV (−5.5%), and in DD-RSH-CAM by −0.019 eV (−3.1%). The conduction-band bottom is set by our DFT code's gap, so depths below it from VASP's cells would change by as much against VASP's own.", "DD-RSH-CAM's share of exact exchange comes from the electronic permittivity in r²SCAN, and wasn't made self-consistent. Fitted to the screening in the random-phase approximation on r²SCAN's bands, its inverse range is 1.20 Å⁻¹.", "The search can miss a lower structure. In the quickest 59 settled defects of a random sample, twelve further random starting structures at each charge that they held lowered the least energy at some Fermi level by over 0.1 eV in 8, in r²SCAN's first supercell, and by up to 1.3 eV (26% of that gap). This record's search had no such random structures.", "These energies are the first supercell's alone, at one k-point. ", "To scale any error here, 0.1 eV is 13% of this crystal's gap in HSE06. The tests and other runs of ours that the methods' notes cite mostly used earlier builds of the programs."], "on r²SCAN+rVV10": ["The band edges are HSE06's, by our DFT code, 0.8 eV apart, with the top placed by VASP. Aligned by the mean electrostatic potential, HSE06's valence-band top lies 0.15 eV below r²SCAN+rVV10's, and its conduction-band bottom 0.09 eV above r²SCAN+rVV10's, whose gap is 0.52 eV with the supercell's settings. Unless it is said below, a deep level stays put while those edges move, so its depth changes by that edge's shift.", "The defect's levels aren't settled, since at a charge of −1 a rearrangement reached the far half of the cell. Started from the same rearrangement, the perfect supercell gains nothing that matters in PBEsol, so the rearrangement is the defect's own, and reaches too far for this cell.", "The study goes on without counting those runs of the defect, so none of the numbers below is settled. As the Fermi level rises through the gap, the defect's charge goes from +1 to −1. (+1/−1) lies 0.68 eV above the valence-band top and 0.08 eV below the conduction-band bottom. It takes more than one electron at once, but there the charge 0 lies 0.08 eV higher by a hydrogen-like estimate, so near that a negative U isn't shown.", "Formation energy, not settled: 1.20 eV with the Fermi level in mid-gap (0.82 eV at the valence-band top and 1.41 eV at the conduction-band bottom), under the conditions of growth that favour the defect most, with a chemical potential, counted from the element at 0 K, of −1.20 eV for Cl, in equilibrium with elemental Te and solid AsTeCl (structure by analogy).", "These further numbers aren't settled. Another state at a charge of −1 isn't counted, since a rearrangement reached the far half of the cell. If it is counted, then by r²SCAN+rVV10's own states, at +1, 0 and −1, (+1/−1) lies 0.36 eV below the conduction-band bottom.", "The chemical potentials rest on energies at 0 K in r²SCAN+rVV10, by our DFT code, of the elements, the host and any competing phases, each relaxed within its symmetry and searched for lower magnetic states in small cells. Those phases were picked from lists of known and predicted crystals by earlier calculations and learned potentials' estimates, so one may have been missed. Unmeasured cells that seem to be only the host with a little of the guest weren't counted.", "The potentials depend on a compound of which our lists have no measured structure. If it isn't really so stable, the defect would usually cost less."], "on HSE06": ["The defect's levels aren't settled, since at a charge of −1 a rearrangement reached the far half of the cell. Started from the same rearrangement, the perfect supercell gains nothing that matters in PBEsol, so the rearrangement is the defect's own, and reaches too far for this cell. The study goes on without counting those runs of the defect, so none of the numbers below is settled.", "Our DFT code then relaxed the perfect cell and four of the defect's structures in HSE06, on the same lattice but without dispersion forces. The perfect cell's atoms moved by up to 0.03 Å, which gained 0.08 eV, and the defect's structures were given the same moves beforehand. The valence-band top and the gap of 0.73 eV are HSE06's by our DFT code for the crystal's own cell, whose atoms were relaxed likewise, but on a k-mesh and with its symmetry kept. That narrowed the gap by 0.03 eV.", "At each structure's end our DFT code searched for a lower electronic state, with the net spin free. The atoms were held in that search, so it can miss a state that is lower only once they have moved. For the states that count it found none more than 0.03 eV lower.", "As the Fermi level rises through the gap, the defect's charge goes from +1 to −1. (+1/−1) lies 0.66 eV above the valence-band top and 0.08 eV below the conduction-band bottom. It takes more than one electron at once, but there the charge 0 lies 0.07 eV higher by a hydrogen-like estimate, so near that a negative U isn't shown.", "Counting from the valence-band top, the study from r²SCAN+rVV10's energies, in HSE06's gap of 0.76 eV on r²SCAN's structure, has (+1/−1) at 0.68 eV.", "At a charge of −1, it has 6 Te at 3.00 to 3.10 Å and 2 As at 3.39 Å.", "The defect's own relaxation in HSE06 gained 0.03 eV at +1, 0.48 eV at 0 and 0.04 eV at −1.", "These further numbers aren't settled. Another state at a charge of −1 isn't counted, since a rearrangement reached the far half of the cell before the hybrid's own relaxation. If it is counted, then by HSE06's own states, at +1, 0 and −1, (+1/−1) lies 0.34 eV below the conduction-band bottom."], "on DD-RSH-CAM": ["The defect's levels aren't settled, since at a charge of −1 a rearrangement reached the far half of the cell. Started from the same rearrangement, the perfect supercell gains nothing that matters in PBEsol, so the rearrangement is the defect's own, and reaches too far for this cell. The study goes on without counting those runs of the defect, so none of the numbers below is settled.", "Our DFT code then relaxed the perfect cell and five of the defect's structures in DD-RSH-CAM, on the same lattice but without dispersion forces. The perfect cell's atoms moved by up to 0.02 Å, which gained 0.01 eV, and the defect's structures were given the same moves beforehand. The valence-band top and the gap of 0.60 eV are DD-RSH-CAM's by our DFT code for the crystal's own cell, whose atoms were relaxed likewise, but on a k-mesh and with its symmetry kept. That hardly changed the gap. DD-RSH-CAM's share of exact exchange falls from 100% at short range to 3% at long range, which is the inverse of the crystal's electronic permittivity, and is half way between at 0.4 Å.", "At each structure's end our DFT code searched for a lower electronic state, with the net spin free. The atoms were held in that search, so it can miss a state that is lower only once they have moved. For the states that count it found none more than 0.03 eV lower.", "At a charge of 0 the defect was also relaxed from the structure and spin that it has in HSE06, which gave the state that counts, whose gain on relaxing is from there.", "As the Fermi level rises through the gap, the defect's charge goes from +1 to −1. (+1/−1) lies 0.55 eV above the valence-band top and 0.05 eV below the conduction-band bottom. It takes more than one electron at once, but there the charge 0 lies 0.05 eV higher by a hydrogen-like estimate, so near that a negative U isn't shown.", "Counting from the valence-band top, the study from r²SCAN+rVV10's energies, in HSE06's gap of 0.8 eV, has (+1/−1) at 0.68 eV. That puts (+1/−1) 0.08 eV below HSE06's conduction-band bottom.", "The defect's own relaxation in DD-RSH-CAM gained 0.03 eV at +1, 0.02 eV at 0 and 0.07 eV at −1.", "These further numbers aren't settled. Another state at a charge of −1 isn't counted, since a rearrangement reached the far half of the cell before the hybrid's own relaxation. If it is counted, then by DD-RSH-CAM's own states, at +1, 0 and −1, (+1/−1) lies 0.30 eV above the valence-band top."]}, "run_times": ["HSE06 single point, with a search for lower states, in our DFT code (50 atoms): 590 s on 8 vCPUs (Intel Xeon).", "HSE06 relaxation, with a search for lower states, in our DFT code, 6 runs (50 to 51 atoms): 341 to 6,261 s each on 8 vCPUs (AMD EPYC, Intel Xeon).", "HSE06 band edges of the host in our DFT code, 2 runs (10 atoms): 55 to 85 s each on 16 vCPUs (AMD EPYC, Intel Xeon).", "HSE06 relaxation of the host's own cell in our DFT code (10 atoms): 131 s on 8 vCPUs (Intel Xeon).", "DD-RSH-CAM single point, with a search for lower states, in our DFT code (50 atoms): 337 s on 8 vCPUs (AMD EPYC).", "DD-RSH-CAM relaxation, with a search for lower states, in our DFT code, 8 runs (50 to 51 atoms): 358 to 4,722 s each on 8 vCPUs (AMD EPYC, Intel Xeon).", "DD-RSH-CAM band edges of the host in our DFT code, 2 runs (10 atoms): 92 to 96 s each on 16 vCPUs (Intel Xeon).", "DD-RSH-CAM relaxation of the host's own cell in our DFT code (10 atoms): 118 s on 8 vCPUs (Intel Xeon)."]}